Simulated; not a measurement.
{"series": "Wet etching by water, with 6 further water molecules: SiF₃ bound to another Si through O", "what_changes": "the group that leaves", "about": "These values are gathered from the members' own records, and the series may have further members that aren't given here. A pair of members is compared in the methods that have both. The methods disagree on it if two put it in opposite orders, each by more than any stated margin, and it's otherwise too close to tell if one is within that margin. Signs are counted likewise. A percentage is null where the mean size is within the margin. Agreement between methods doesn't show that they're right.", "quantities": [{"quantity": "the free-energy barrier at 25 °C, in kJ/mol, as the largest rise from the separate reactants, their complex or an intermediate", "methods_and_checks": ["Each cluster is a free molecule, whose name gives the bond that breaks after a dash, or as atoms 1 and 2 of its SMILES, and one step's rate isn't a film's etch rate. The functionals' values are def2-TZVPD single points by PySCF 2.15.1, in SMD water unless another continuum is named, on B3LYP-D4's structures, which a learned potential proposed, and with B3LYP-D4's vibrations. Any CCSD(T) is Psi4 1.11's DLPNO, with MP2's correction to the basis limit and ωB97M-V's solvation. The separate reactants are the cluster alone, and the etchant with its waters, each at 1 mol/L but for water, which is pure. Every method's barrier is along the path whose top is the lowest found by ωB97M-V, though it may start from a minimum beside that path, and every method's highest free energy is on that same path, which needn't be the lowest by the other methods. These calculations missed their check against measurements. ωB97M-V's barriers are 13 kJ/mol (17%) off on average for molecules in water, and order 49 of 53 clearly different pairs rightly, but its differences are about as far off as the measured ones are large. Against films' etch rates it's 27 kJ/mol (30%) off for Si, Ge and their compounds, and 44 (54%) too low for metals' oxides. It orders only 24 of 35 clear pairs of films rightly, and wrongly makes nitride faster than silica in dilute HF, and Ge slower than Si in H₂O₂."], "members": [{"member": "SiF₃–OSiH₃", "note": "Associative. Its record lists a doubt.", "ωB97M-V": 31.7, "PBE0-D3(BJ)": 27.7, "r²SCAN-D4": 28.5, "LC-ωPBE-D3(BJ)": 33.6, "ωB97M-V in C-PCM": 33.6}, {"member": "SiF₃–OSi(OH)₃", "note": "Associative. Its record lists a doubt.", "ωB97M-V": 28.3, "PBE0-D3(BJ)": 32.3, "r²SCAN-D4": 33.0, "LC-ωPBE-D3(BJ)": 31.8, "ωB97M-V in C-PCM": 29.0}], "agreement": {"margin": 4.0, "all methods": {"on_each_member's_sign": {"agree": 2, "disagree": 0}, "on_each_pair's_order": {"agree": 0, "disagree": 1}}, "PBE0-D3(BJ) against ωB97M-V": {"on_each_member's_sign": {"agree": 2, "disagree": 0}, "on_each_pair's_order": {"agree": 0, "disagree": 0, "too_close_to_tell": 1}, "mean_difference": 0.0, "mean_absolute_difference_as_percent_of_the_mean_size": 13.3, "mean_absolute_difference_in_changes_between_members_as_percent_of_their_mean_size": null}, "r²SCAN-D4 against ωB97M-V": {"on_each_member's_sign": {"agree": 2, "disagree": 0}, "on_each_pair's_order": {"agree": 0, "disagree": 0, "too_close_to_tell": 1}, "mean_difference": 0.75, "mean_absolute_difference_as_percent_of_the_mean_size": 13.2, "mean_absolute_difference_in_changes_between_members_as_percent_of_their_mean_size": null}, "LC-ωPBE-D3(BJ) against ωB97M-V": {"on_each_member's_sign": {"agree": 2, "disagree": 0}, "on_each_pair's_order": {"agree": 0, "disagree": 0, "too_close_to_tell": 1}, "mean_difference": 2.7, "mean_absolute_difference_as_percent_of_the_mean_size": 9.0, "mean_absolute_difference_in_changes_between_members_as_percent_of_their_mean_size": null}, "ωB97M-V in C-PCM against ωB97M-V": {"on_each_member's_sign": {"agree": 2, "disagree": 0}, "on_each_pair's_order": {"agree": 0, "disagree": 0, "too_close_to_tell": 1}, "mean_difference": 1.3, "mean_absolute_difference_as_percent_of_the_mean_size": 4.3, "mean_absolute_difference_in_changes_between_members_as_percent_of_their_mean_size": null}}}, {"quantity": "the path's highest free energy above the separate reactants at 25 °C, in kJ/mol", "methods_and_checks": ["Each cluster is a free molecule, whose name gives the bond that breaks after a dash, or as atoms 1 and 2 of its SMILES, and one step's rate isn't a film's etch rate. The functionals' values are def2-TZVPD single points by PySCF 2.15.1, in SMD water unless another continuum is named, on B3LYP-D4's structures, which a learned potential proposed, and with B3LYP-D4's vibrations. Any CCSD(T) is Psi4 1.11's DLPNO, with MP2's correction to the basis limit and ωB97M-V's solvation. The separate reactants are the cluster alone, and the etchant with its waters, each at 1 mol/L but for water, which is pure. Every method's barrier is along the path whose top is the lowest found by ωB97M-V, though it may start from a minimum beside that path, and every method's highest free energy is on that same path, which needn't be the lowest by the other methods. These calculations missed their check against measurements. ωB97M-V's barriers are 13 kJ/mol (17%) off on average for molecules in water, and order 49 of 53 clearly different pairs rightly, but its differences are about as far off as the measured ones are large. Against films' etch rates it's 27 kJ/mol (30%) off for Si, Ge and their compounds, and 44 (54%) too low for metals' oxides. It orders only 24 of 35 clear pairs of films rightly, and wrongly makes nitride faster than silica in dilute HF, and Ge slower than Si in H₂O₂."], "members": [{"member": "SiF₃–OSiH₃", "ωB97M-V": 26.2, "PBE0-D3(BJ)": 27.4, "r²SCAN-D4": 21.1, "LC-ωPBE-D3(BJ)": 27.1, "ωB97M-V in C-PCM": 33.6}, {"member": "SiF₃–OSi(OH)₃", "ωB97M-V": 17.8, "PBE0-D3(BJ)": 16.6, "r²SCAN-D4": 10.8, "LC-ωPBE-D3(BJ)": 18.6, "ωB97M-V in C-PCM": 28.9}], "agreement": {"margin": 4.0, "all methods": {"on_each_member's_sign": {"agree": 2, "disagree": 0}, "on_each_pair's_order": {"agree": 1, "disagree": 0}}, "PBE0-D3(BJ) against ωB97M-V": {"on_each_member's_sign": {"agree": 2, "disagree": 0}, "on_each_pair's_order": {"agree": 1, "disagree": 0}, "mean_difference": 0.0, "mean_absolute_difference_as_percent_of_the_mean_size": 5.5, "mean_absolute_difference_in_changes_between_members_as_percent_of_their_mean_size": 28.6}, "r²SCAN-D4 against ωB97M-V": {"on_each_member's_sign": {"agree": 2, "disagree": 0}, "on_each_pair's_order": {"agree": 1, "disagree": 0}, "mean_difference": -6.05, "mean_absolute_difference_as_percent_of_the_mean_size": 27.5, "mean_absolute_difference_in_changes_between_members_as_percent_of_their_mean_size": 22.6}, "LC-ωPBE-D3(BJ) against ωB97M-V": {"on_each_member's_sign": {"agree": 2, "disagree": 0}, "on_each_pair's_order": {"agree": 1, "disagree": 0}, "mean_difference": 0.85, "mean_absolute_difference_as_percent_of_the_mean_size": 3.9, "mean_absolute_difference_in_changes_between_members_as_percent_of_their_mean_size": 1.2}, "ωB97M-V in C-PCM against ωB97M-V": {"on_each_member's_sign": {"agree": 2, "disagree": 0}, "on_each_pair's_order": {"agree": 1, "disagree": 0}, "mean_difference": 9.25, "mean_absolute_difference_as_percent_of_the_mean_size": 42.0, "mean_absolute_difference_in_changes_between_members_as_percent_of_their_mean_size": 44.0}}}, {"quantity": "the free energy of the whole reaction with the neutral reagent, between separate molecules with no explicit water at 25 °C, in kJ/mol", "methods_and_checks": ["Each cluster is a free molecule, whose name gives the bond that breaks after a dash, or as atoms 1 and 2 of its SMILES, and one step's rate isn't a film's etch rate. The functionals' values are def2-TZVPD single points by PySCF 2.15.1, in SMD water unless another continuum is named, on B3LYP-D4's structures, which a learned potential proposed, and with B3LYP-D4's vibrations. Any CCSD(T) is Psi4 1.11's DLPNO, with MP2's correction to the basis limit and ωB97M-V's solvation. The separate reactants are the cluster alone, and the etchant with its waters, each at 1 mol/L but for water, which is pure.", "Against eight measured equilibria, ωB97M-V's net reactions are 28 kJ/mol (109%) too favourable for the four in which HF replaces a borate's OH, and 6 (47%) off on average for the rest."], "members": [{"member": "SiF₃–OSiH₃", "ωB97M-V": 1.5, "PBE0-D3(BJ)": 1.7, "r²SCAN-D4": 0.1, "LC-ωPBE-D3(BJ)": 3.7, "CCSD(T)": 4.0, "ωB97M-V in C-PCM": 2.2}, {"member": "SiF₃–OSi(OH)₃", "ωB97M-V": -0.7, "PBE0-D3(BJ)": -0.2, "r²SCAN-D4": -0.9, "LC-ωPBE-D3(BJ)": 1.0, "CCSD(T)": 1.4, "ωB97M-V in C-PCM": 0.6}], "agreement": {"margin": 4.0, "all methods": {"on_each_member's_sign": {"agree": 0, "disagree": 0, "too_close_to_tell": 2}, "on_each_pair's_order": {"agree": 0, "disagree": 0, "too_close_to_tell": 1}}, "PBE0-D3(BJ) against ωB97M-V": {"on_each_member's_sign": {"agree": 0, "disagree": 0, "too_close_to_tell": 2}, "on_each_pair's_order": {"agree": 0, "disagree": 0, "too_close_to_tell": 1}, "mean_difference": 0.35, "mean_absolute_difference_as_percent_of_the_mean_size": null, "mean_absolute_difference_in_changes_between_members_as_percent_of_their_mean_size": null}, "r²SCAN-D4 against ωB97M-V": {"on_each_member's_sign": {"agree": 0, "disagree": 0, "too_close_to_tell": 2}, "on_each_pair's_order": {"agree": 0, "disagree": 0, "too_close_to_tell": 1}, "mean_difference": -0.8, "mean_absolute_difference_as_percent_of_the_mean_size": null, "mean_absolute_difference_in_changes_between_members_as_percent_of_their_mean_size": null}, "LC-ωPBE-D3(BJ) against ωB97M-V": {"on_each_member's_sign": {"agree": 0, "disagree": 0, "too_close_to_tell": 2}, "on_each_pair's_order": {"agree": 0, "disagree": 0, "too_close_to_tell": 1}, "mean_difference": 1.95, "mean_absolute_difference_as_percent_of_the_mean_size": null, "mean_absolute_difference_in_changes_between_members_as_percent_of_their_mean_size": null}, "CCSD(T) against ωB97M-V": {"on_each_member's_sign": {"agree": 0, "disagree": 0, "too_close_to_tell": 2}, "on_each_pair's_order": {"agree": 0, "disagree": 0, "too_close_to_tell": 1}, "mean_difference": 2.3, "mean_absolute_difference_as_percent_of_the_mean_size": null, "mean_absolute_difference_in_changes_between_members_as_percent_of_their_mean_size": null}, "ωB97M-V in C-PCM against ωB97M-V": {"on_each_member's_sign": {"agree": 0, "disagree": 0, "too_close_to_tell": 2}, "on_each_pair's_order": {"agree": 0, "disagree": 0, "too_close_to_tell": 1}, "mean_difference": 1.0, "mean_absolute_difference_as_percent_of_the_mean_size": null, "mean_absolute_difference_in_changes_between_members_as_percent_of_their_mean_size": null}}}]}